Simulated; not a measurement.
{"formula": "IrTaO4", "space_group": "I4_1md", "property": "infrared spectrum", "method": {"name": "r²SCAN, from the harmonic vibrations at Γ and the Born charges", "program": "dft", "known_error": "In our tests of r²SCAN on 200 measured infrared and Raman lines of 41 crystals, half of the frequencies were within 1.6% and nine in ten within 7%, soft ones worst, but no intensity was compared with a measurement."}, "notes": ["By symmetry, the optical modes are 6B1 + 2B2, seen in Raman spectra alone; 5A1 + 9E, seen in both Raman and infrared spectra; and 2A2, seen in neither.", "Only a few kinds of bond are examined in naming a mode's motion, so it may also stretch others.", "The lines are at their harmonic, transverse frequencies. Stability away from Γ wasn't calculated. Intensities are areas, averaged over directions and for a mole of the formula as it's written. A relative one has the largest as 100, and is null where symmetry forbids the line. Brackets give the direction of the field that is absorbed. Only the main shares of the kinetic energy are given.", "The values leave out spin–orbit coupling.", "The remaining notes are on the crystal's structure and ground state.", "In our tests on compounds of Rh, Ir, Pd, Pt or Au with oxygen or a halogen, the gap in r²SCAN was typically 30 to 50% narrower than HSE06's, which may itself be too wide.", "With spin–orbit coupling a gap in r²SCAN is usually too narrow, so it needn't be nearer the real one than the gap without."], "caution": "Some of these results are doubtful; see the notes after them.", "structure": {"cell": {"a": 6.756, "c": 5.97}, "sites": [["Ir", "4a", 0, 0, 0], ["Ta", "4a", 0, 0, 0.4809], ["O", "8b", 0, 0.1978, 0.7387], ["O", "8b", 0, 0.2054, 0.2591]], "relaxed_in": "r²SCAN", "starting_structure": "a calculated one from the Alexandria database"}, "values": {"infrared_active_lines": 14, "strongest_line_cm-1": 449, "its_intensity_km_per_mol": 1042, "total_intensity_km_per_mol": 5611, "highest_polar_longitudinal_frequency_cm-1": 837, "lines": [{"frequency_cm-1": 116, "symmetry": "E (⊥ c)", "relative_intensity": 27, "raman_active": true, "kinetic_energy": "Ir 45%, Ta 43%"}, {"frequency_cm-1": 125, "symmetry": "B2", "relative_intensity": null, "raman_active": true, "kinetic_energy": "O 100%"}, {"frequency_cm-1": 141, "symmetry": "B1", "relative_intensity": null, "raman_active": true, "kinetic_energy": "Ta 89%"}, {"frequency_cm-1": 158, "symmetry": "E (⊥ c)", "relative_intensity": 23, "raman_active": true, "kinetic_energy": "Ta 66%, Ir 24%"}, {"frequency_cm-1": 169, "symmetry": "B1", "relative_intensity": null, "raman_active": true, "kinetic_energy": "Ir 86%"}, {"frequency_cm-1": 188, "symmetry": "A1 (∥ c)", "relative_intensity": 27, "raman_active": true, "kinetic_energy": "Ta 53%, Ir 41%"}, {"frequency_cm-1": 243, "symmetry": "E (⊥ c)", "relative_intensity": 3, "raman_active": true, "kinetic_energy": "Ir 64%, Ta 32%"}, {"frequency_cm-1": 256, "symmetry": "E (⊥ c)", "relative_intensity": 35, "raman_active": true, "kinetic_energy": "O 86%"}, {"frequency_cm-1": 292, "symmetry": "B2", "relative_intensity": null, "raman_active": true, "kinetic_energy": "O 100%"}, {"frequency_cm-1": 299, "symmetry": "A2", "relative_intensity": null, "raman_active": false, "kinetic_energy": "O 100%"}, {"frequency_cm-1": 343, "symmetry": "E (⊥ c)", "relative_intensity": 26, "raman_active": true, "kinetic_energy": "O 87%"}, {"frequency_cm-1": 383, "symmetry": "A2", "relative_intensity": null, "raman_active": false, "kinetic_energy": "O 100%"}, {"frequency_cm-1": 449, "symmetry": "A1 (∥ c)", "relative_intensity": 100, "raman_active": true, "kinetic_energy": "O 93%", "motion": "stretches Ta–O"}, {"frequency_cm-1": 488, "symmetry": "E (⊥ c)", "relative_intensity": 16, "raman_active": true, "kinetic_energy": "O 96%", "motion": "stretches Ir–O"}, {"frequency_cm-1": 506, "symmetry": "B1", "relative_intensity": null, "raman_active": true, "kinetic_energy": "O 95%", "motion": "stretches Ir–O"}, {"frequency_cm-1": 509, "symmetry": "E (⊥ c)", "relative_intensity": 77, "raman_active": true, "kinetic_energy": "O 99%", "motion": "stretches Ta–O"}, {"frequency_cm-1": 546, "symmetry": "A1 (∥ c)", "relative_intensity": 38, "raman_active": true, "kinetic_energy": "O 89%", "motion": "stretches Ir–O"}, {"frequency_cm-1": 564, "symmetry": "E (⊥ c)", "relative_intensity": 84, "raman_active": true, "kinetic_energy": "O 98%", "motion": "stretches Ir–O and Ta–O"}, {"frequency_cm-1": 586, "symmetry": "B1", "relative_intensity": null, "raman_active": true, "kinetic_energy": "O 100%", "motion": "stretches Ir–O"}, {"frequency_cm-1": 640, "symmetry": "A1 (∥ c)", "relative_intensity": 3, "raman_active": true, "kinetic_energy": "O 100%", "motion": "stretches Ir–O"}, {"frequency_cm-1": 710, "symmetry": "B1", "relative_intensity": null, "raman_active": true, "kinetic_energy": "O 97%", "motion": "stretches Ta–O"}, {"frequency_cm-1": 760, "symmetry": "E (⊥ c)", "relative_intensity": 75, "raman_active": true, "kinetic_energy": "O 95%", "motion": "stretches Ir–O and Ta–O"}, {"frequency_cm-1": 835, "symmetry": "A1 (∥ c)", "relative_intensity": 2, "raman_active": true, "kinetic_energy": "O 98%", "motion": "stretches Ta–O and Ir–O"}, {"frequency_cm-1": 842, "symmetry": "B1", "relative_intensity": null, "raman_active": true, "kinetic_energy": "O 99%", "motion": "stretches Ta–O and Ir–O"}]}, "ground_state": {"method": "r²SCAN", "program": "dft", "energy_above_hull_meV_per_atom": 95, "magnetic_order": "none"}, "notes_on_the_results": {"notes": ["The second strongest line, at 564 cm⁻¹, is 84% as strong as the strongest, so a small error could make them change places.", "The Born charges, as means over directions and each element's atoms, are 1.36 for Ir, 7.27 for Ta and −2.16 for O. A line's dipole needn't follow from the mean Born charges, since their principal values run from 1.17 to 1.72 for Ir and from −4.39 to −0.69 for O."]}, "run_times": {"this_property": ["r²SCAN DFPT Γ-point phonons, permittivity and Born charges with their ground state (12 atoms, 192 k-points, further k-points of its own for the field's response): 47 s on 16 vCPUs (AMD EPYC)."]}}